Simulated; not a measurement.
{"series": "XPS lines: Interstitial O at the interface, for orthorhombic Hf₀.₅Zr₀.₅O₂ between electrodes, by the electrode", "what_changes": "the electrode. The atom with the hole differs too, as each member says", "about": "These values are gathered from the members' own records, and the series may have further members that aren't given here. A pair of members is compared in the methods that have both. The methods disagree on it if two put it in opposite orders, each by more than any stated margin, and it's otherwise too close to tell if one is within that margin. Signs are counted likewise. A percentage is null where the mean size is within the margin. Agreement between methods doesn't show that they're right.", "quantities": [{"quantity": "the added atom's O 1s binding energy from the Fermi level, in eV", "methods_and_checks": ["XPS binding energies by ΔSCF in VASP 6.6.1, with plane waves to 420 eV and PAW potentials, in the meta-GGA r²SCAN, the meta-GGA LAK and the GGA PBEsol, each self-consistent. A binding energy is the total energy with one core electron taken from one atom, less the ground state's, with the atoms held. The valence electrons relax about the hole. The hole is spherical and has no spin, and the other core electrons are frozen, so there are no multiplets, spin–orbit splittings, satellites or widths. The structures were relaxed beforehand in our DFT code's r²SCAN. The runs have the one k-point (¼, ¼, 0), 0.2 eV of Gaussian smearing and no spin. The electron goes to the Fermi level, so the cell stays neutral. The hole's periodic images are removed by this study's own model of a Gaussian charge between grounded plates, with the oxide's calculated optical permittivity. The metal's electrons screen the hole, partly on its own atom, whose gain is counted in the bands within about 1 eV of the Fermi level. Holes are made only in the metal and within about 5.5 Å of it, since in so small a cell a further one and its images can pull the oxide's conduction band down to the Fermi level. The defect has the lowest form that a search found near its site, from starts that were built by rule or proposed by learned potentials. It's named as it was built, and its bonds show what it became. Only a few of the added and near atoms have a hole. Most near ones were picked for a bond to an added atom or for the largest change of their potential in our DFT code, so they aren't typical. The Fermi level sets its charge. Its own images are removed by that model too, with the static permittivity and a charge that is fitted to the far atoms' levels. Each binding energy is calculated as a difference from the same line in a gas, and put on an absolute scale by the measured O 1s at 539.9 eV in H₂O (as given in Huang, J. Chem. Theory Comput., 20, 7990, 2024). A shift uses no measured value. Against measurements, this study's HSE06 values (r²SCAN's at metals) were off on average by 0.32 eV (28.4%) in 55 shifts of atoms at interfaces or defects (with the right sign in 50 of the 51 of 0.3 eV or more), 0.33 eV (12.1%) in 16 shifts between layers (with the right sign in 16 of the 16 of 0.3 eV or more) and 0.42 eV (42% of a typical shift of 1 eV) in 38 lines counted from another element's or from a metal's Fermi level. Our marks are 25% with nine right signs in ten for each of the first two groups, and 0.5 eV for the third. By those, the first misses. Without GeO₂'s values, whose miss led us to change Ge's PAW file, the first group was 0.29 eV (26.6%) off, and the first misses. 49 more measured values have no calculated one. A measured peak's assignment to a bonding is itself often inferred, and some were measured on another shell, as Ga's and Ge's 3d. Of the shifts in the first two groups, O's 12 were 0.50 eV (32.1%) off. As a test of the frozen core, HSE06's shifts between gas molecules were set against all-electron ΔSCF in PySCF: O 1s was, on average over 15 shifts, 0.02 eV (1%) off. Each value is one atom's, in one small model, and atoms of one bonding differ by a few tenths of an eV in a glass. The core is frozen but for the hole."], "members": [{"member": "TiN(111) with 5.6 more O per nm²: interstitial O, 1.2 Å outside the electrode's outer plane at interface 1: O375, added, with bonds to three Ti and one Hf", "note": "With the defect, O361 lies 2.9 Å from its own site in the clean stack; the added O375 has taken the site of O361; 9 bonds beyond the defect's own atoms have formed or broken, so the changes include a rearrangement of the stack.", "r²SCAN": 531.4, "LAK": 531.41, "PBEsol": 531.42}, {"member": "TiN(111) with 5.6 more O per nm²: interstitial O, 1.5 Å into the orthorhombic Hf₀.₅Zr₀.₅O₂ from the electrode's outer plane at interface 2: O375, added, with bonds to two Ti and two Zr", "note": "With the defect, O371 lies 1.8 Å from its own site in the clean stack; the added O375 has taken the site of O371; 5 bonds beyond the defect's own atoms have formed or broken, so the changes include a rearrangement of the stack.", "r²SCAN": 530.52, "LAK": 530.47, "PBEsol": 530.61}, {"member": "TiN(111): interstitial O, 1.4 Å outside the electrode's outer plane at interface 1: O357, added, with bonds to three Ti and two Zr", "r²SCAN": 531.38, "LAK": 531.32, "PBEsol": 531.48}, {"member": "W(001) with 6.0 more O per nm²: interstitial O, 1.9 Å into the orthorhombic Hf₀.₅Zr₀.₅O₂ from the electrode's outer plane at interface 1: O275, added, with bonds to two Zr and one W", "note": "With the defect, the added O275 has taken the site of O263, which has moved by 1.9 Å; 5 bonds beyond the defect's own atoms have formed or broken, so the changes include a rearrangement of the stack.", "r²SCAN": 530.14, "LAK": 530.05, "PBEsol": 530.34}, {"member": "W(001) with 6.0 more O per nm²: interstitial O, in the electrode's outer plane at interface 2: O275, added, with bonds to four W", "r²SCAN": 532.12, "LAK": 532.0, "PBEsol": 532.36}], "agreement": {"margin": 0.1, "all methods": {"on_each_member's_sign": {"agree": 5, "disagree": 0}, "on_each_pair's_order": {"agree": 9, "disagree": 0, "too_close_to_tell": 1}}, "LAK against r²SCAN": {"on_each_member's_sign": {"agree": 5, "disagree": 0}, "on_each_pair's_order": {"agree": 9, "disagree": 0, "too_close_to_tell": 1}, "mean_difference": -0.062, "mean_absolute_difference_as_percent_of_the_mean_size": 0.0, "mean_absolute_difference_in_changes_between_members_as_percent_of_their_mean_size": 6.2}, "PBEsol against r²SCAN": {"on_each_member's_sign": {"agree": 5, "disagree": 0}, "on_each_pair's_order": {"agree": 9, "disagree": 0, "too_close_to_tell": 1}, "mean_difference": 0.13, "mean_absolute_difference_as_percent_of_the_mean_size": 0.0, "mean_absolute_difference_in_changes_between_members_as_percent_of_their_mean_size": 11.4}}}, {"quantity": "the change that the defect makes in an atom's Ti 2p binding energy, in eV", "methods_and_checks": ["XPS binding energies by ΔSCF in VASP 6.6.1, with plane waves to 420 eV and PAW potentials, in the meta-GGA r²SCAN, the meta-GGA LAK and the GGA PBEsol, each self-consistent. A binding energy is the total energy with one core electron taken from one atom, less the ground state's, with the atoms held. The valence electrons relax about the hole. The hole is spherical and has no spin, and the other core electrons are frozen, so there are no multiplets, spin–orbit splittings, satellites or widths. The structures were relaxed beforehand in our DFT code's r²SCAN. The runs have the one k-point (¼, ¼, 0), 0.2 eV of Gaussian smearing and no spin. The electron goes to the Fermi level, so the cell stays neutral. The hole's periodic images are removed by this study's own model of a Gaussian charge between grounded plates, with the oxide's calculated optical permittivity. The metal's electrons screen the hole, partly on its own atom, whose gain is counted in the bands within about 1 eV of the Fermi level. Holes are made only in the metal and within about 5.5 Å of it, since in so small a cell a further one and its images can pull the oxide's conduction band down to the Fermi level. The defect has the lowest form that a search found near its site, from starts that were built by rule or proposed by learned potentials. It's named as it was built, and its bonds show what it became. Only a few of the added and near atoms have a hole. Most near ones were picked for a bond to an added atom or for the largest change of their potential in our DFT code, so they aren't typical. The Fermi level sets its charge. Its own images are removed by that model too, with the static permittivity and a charge that is fitted to the far atoms' levels. Each binding energy is calculated as a difference from the same line in a gas, and put on an absolute scale by the measured Ti 2p₃/₂ at 465.4 eV in TiCl₄ (as given in Kahk, Faraday Discuss., 236, 364, 2022). A shift uses no measured value. Against measurements, this study's HSE06 values (r²SCAN's at metals) were off on average by 0.32 eV (28.4%) in 55 shifts of atoms at interfaces or defects (with the right sign in 50 of the 51 of 0.3 eV or more), 0.33 eV (12.1%) in 16 shifts between layers (with the right sign in 16 of the 16 of 0.3 eV or more) and 0.42 eV (42% of a typical shift of 1 eV) in 38 lines counted from another element's or from a metal's Fermi level. Our marks are 25% with nine right signs in ten for each of the first two groups, and 0.5 eV for the third. By those, the first misses. Without GeO₂'s values, whose miss led us to change Ge's PAW file, the first group was 0.29 eV (26.6%) off, and the first misses. 49 more measured values have no calculated one. A measured peak's assignment to a bonding is itself often inferred, and some were measured on another shell, as Ga's and Ge's 3d. As a test of the frozen core, HSE06's shifts between gas molecules were set against all-electron ΔSCF in PySCF: Ti 2p was, in one shift, 0.29 eV (7%) too large. Each value is one atom's, in one small model, and atoms of one bonding differ by a few tenths of an eV in a glass. The core is frozen but for the hole."], "members": [{"member": "TiN(111) with 5.6 more O per nm²: interstitial O, 1.2 Å outside the electrode's outer plane at interface 1: Ti127, bonded to the added O, with bonds to three N and three O", "note": "With the defect, O361 lies 2.9 Å from its own site in the clean stack; the added O375 has taken the site of O361; 9 bonds beyond the defect's own atoms have formed or broken, so the changes include a rearrangement of the stack.", "r²SCAN": 0.01, "LAK": 0.02, "PBEsol": 0.01}, {"member": "TiN(111) with 5.6 more O per nm²: interstitial O, 1.5 Å into the orthorhombic Hf₀.₅Zr₀.₅O₂ from the electrode's outer plane at interface 2: Ti18, bonded to the added O, with bonds to three N and three O", "note": "With the defect, O371 lies 1.8 Å from its own site in the clean stack; the added O375 has taken the site of O371; 5 bonds beyond the defect's own atoms have formed or broken, so the changes include a rearrangement of the stack.", "r²SCAN": 0.08, "LAK": 0.08, "PBEsol": 0.06}, {"member": "TiN(111): interstitial O, 1.4 Å outside the electrode's outer plane at interface 1: Ti126, bonded to the added O, with bonds to three N and two O", "r²SCAN": 0.2, "LAK": 0.19, "PBEsol": 0.22}], "agreement": {"margin": 0.1, "all methods": {"on_each_member's_sign": {"agree": 1, "disagree": 0, "too_close_to_tell": 2}, "on_each_pair's_order": {"agree": 2, "disagree": 0, "too_close_to_tell": 1}}, "LAK against r²SCAN": {"on_each_member's_sign": {"agree": 1, "disagree": 0, "too_close_to_tell": 2}, "on_each_pair's_order": {"agree": 2, "disagree": 0, "too_close_to_tell": 1}, "mean_difference": 0.0, "mean_absolute_difference_as_percent_of_the_mean_size": null, "mean_absolute_difference_in_changes_between_members_as_percent_of_their_mean_size": 10.5}, "PBEsol against r²SCAN": {"on_each_member's_sign": {"agree": 1, "disagree": 0, "too_close_to_tell": 2}, "on_each_pair's_order": {"agree": 2, "disagree": 0, "too_close_to_tell": 1}, "mean_difference": 0.0, "mean_absolute_difference_as_percent_of_the_mean_size": null, "mean_absolute_difference_in_changes_between_members_as_percent_of_their_mean_size": 21.1}}}, {"quantity": "the change that the defect makes in an atom's O 1s binding energy, in eV", "methods_and_checks": ["XPS binding energies by ΔSCF in VASP 6.6.1, with plane waves to 420 eV and PAW potentials, in the meta-GGA r²SCAN, the meta-GGA LAK and the GGA PBEsol, each self-consistent. A binding energy is the total energy with one core electron taken from one atom, less the ground state's, with the atoms held. The valence electrons relax about the hole. The hole is spherical and has no spin, and the other core electrons are frozen, so there are no multiplets, spin–orbit splittings, satellites or widths. The structures were relaxed beforehand in our DFT code's r²SCAN. The runs have the one k-point (¼, ¼, 0), 0.2 eV of Gaussian smearing and no spin. The electron goes to the Fermi level, so the cell stays neutral. The hole's periodic images are removed by this study's own model of a Gaussian charge between grounded plates, with the oxide's calculated optical permittivity. The metal's electrons screen the hole, partly on its own atom, whose gain is counted in the bands within about 1 eV of the Fermi level. Holes are made only in the metal and within about 5.5 Å of it, since in so small a cell a further one and its images can pull the oxide's conduction band down to the Fermi level. The defect has the lowest form that a search found near its site, from starts that were built by rule or proposed by learned potentials. It's named as it was built, and its bonds show what it became. Only a few of the added and near atoms have a hole. Most near ones were picked for a bond to an added atom or for the largest change of their potential in our DFT code, so they aren't typical. The Fermi level sets its charge. Its own images are removed by that model too, with the static permittivity and a charge that is fitted to the far atoms' levels. Each binding energy is calculated as a difference from the same line in a gas, and put on an absolute scale by the measured O 1s at 539.9 eV in H₂O (as given in Huang, J. Chem. Theory Comput., 20, 7990, 2024). A shift uses no measured value. Against measurements, this study's HSE06 values (r²SCAN's at metals) were off on average by 0.32 eV (28.4%) in 55 shifts of atoms at interfaces or defects (with the right sign in 50 of the 51 of 0.3 eV or more), 0.33 eV (12.1%) in 16 shifts between layers (with the right sign in 16 of the 16 of 0.3 eV or more) and 0.42 eV (42% of a typical shift of 1 eV) in 38 lines counted from another element's or from a metal's Fermi level. Our marks are 25% with nine right signs in ten for each of the first two groups, and 0.5 eV for the third. By those, the first misses. Without GeO₂'s values, whose miss led us to change Ge's PAW file, the first group was 0.29 eV (26.6%) off, and the first misses. 49 more measured values have no calculated one. A measured peak's assignment to a bonding is itself often inferred, and some were measured on another shell, as Ga's and Ge's 3d. Of the shifts in the first two groups, O's 12 were 0.50 eV (32.1%) off. As a test of the frozen core, HSE06's shifts between gas molecules were set against all-electron ΔSCF in PySCF: O 1s was, on average over 15 shifts, 0.02 eV (1%) off. Each value is one atom's, in one small model, and atoms of one bonding differ by a few tenths of an eV in a glass. The core is frozen but for the hole."], "members": [{"member": "TiN(111) with 5.6 more O per nm²: interstitial O, 1.5 Å into the orthorhombic Hf₀.₅Zr₀.₅O₂ from the electrode's outer plane at interface 2: O371, 2.5 Å from the defect's centre, with bonds to two Zr and one Ti", "note": "With the defect, O371 lies 1.8 Å from its own site in the clean stack; the added O375 has taken the site of O371; 5 bonds beyond the defect's own atoms have formed or broken, so the changes include a rearrangement of the stack.", "r²SCAN": -0.89, "LAK": -0.92, "PBEsol": -0.84}, {"member": "W(001) with 6.0 more O per nm²: interstitial O, 1.9 Å into the orthorhombic Hf₀.₅Zr₀.₅O₂ from the electrode's outer plane at interface 1: O108, 3.2 Å from the defect's centre, with bonds to two Hf and two Zr", "note": "With the defect, the added O275 has taken the site of O263, which has moved by 1.9 Å; 5 bonds beyond the defect's own atoms have formed or broken, so the changes include a rearrangement of the stack.", "r²SCAN": -0.53, "LAK": -0.55, "PBEsol": -0.49}, {"member": "W(001) with 6.0 more O per nm²: interstitial O, in the electrode's outer plane at interface 2: O251, 2.5 Å from the defect's centre, with bonds to two Hf and one W", "r²SCAN": -0.06, "LAK": -0.06, "PBEsol": -0.06}], "agreement": {"margin": 0.1, "all methods": {"on_each_member's_sign": {"agree": 2, "disagree": 0, "too_close_to_tell": 1}, "on_each_pair's_order": {"agree": 3, "disagree": 0}}, "LAK against r²SCAN": {"on_each_member's_sign": {"agree": 2, "disagree": 0, "too_close_to_tell": 1}, "on_each_pair's_order": {"agree": 3, "disagree": 0}, "mean_difference": -0.0167, "mean_absolute_difference_as_percent_of_the_mean_size": 3.4, "mean_absolute_difference_in_changes_between_members_as_percent_of_their_mean_size": 3.6}, "PBEsol against r²SCAN": {"on_each_member's_sign": {"agree": 2, "disagree": 0, "too_close_to_tell": 1}, "on_each_pair's_order": {"agree": 3, "disagree": 0}, "mean_difference": 0.03, "mean_absolute_difference_as_percent_of_the_mean_size": 6.1, "mean_absolute_difference_in_changes_between_members_as_percent_of_their_mean_size": 6.0}}}, {"quantity": "the change that the defect makes in an atom's Zr 3d binding energy, in eV", "methods_and_checks": ["XPS binding energies by ΔSCF in VASP 6.6.1, with plane waves to 420 eV and PAW potentials, in the meta-GGA r²SCAN, the meta-GGA LAK and the GGA PBEsol, each self-consistent. A binding energy is the total energy with one core electron taken from one atom, less the ground state's, with the atoms held. The valence electrons relax about the hole. The hole is spherical and has no spin, and the other core electrons are frozen, so there are no multiplets, spin–orbit splittings, satellites or widths. The structures were relaxed beforehand in our DFT code's r²SCAN. The runs have the one k-point (¼, ¼, 0), 0.2 eV of Gaussian smearing and no spin. The electron goes to the Fermi level, so the cell stays neutral. The hole's periodic images are removed by this study's own model of a Gaussian charge between grounded plates, with the oxide's calculated optical permittivity. The metal's electrons screen the hole, partly on its own atom, whose gain is counted in the bands within about 1 eV of the Fermi level. Holes are made only in the metal and within about 5.5 Å of it, since in so small a cell a further one and its images can pull the oxide's conduction band down to the Fermi level. The defect has the lowest form that a search found near its site, from starts that were built by rule or proposed by learned potentials. It's named as it was built, and its bonds show what it became. Only a few of the added and near atoms have a hole. Most near ones were picked for a bond to an added atom or for the largest change of their potential in our DFT code, so they aren't typical. The Fermi level sets its charge. Its own images are removed by that model too, with the static permittivity and a charge that is fitted to the far atoms' levels. Each binding energy is calculated as a difference from the same line in a gas. A shift uses no measured value. Against measurements, this study's HSE06 values (r²SCAN's at metals) were off on average by 0.32 eV (28.4%) in 55 shifts of atoms at interfaces or defects (with the right sign in 50 of the 51 of 0.3 eV or more), 0.33 eV (12.1%) in 16 shifts between layers (with the right sign in 16 of the 16 of 0.3 eV or more) and 0.42 eV (42% of a typical shift of 1 eV) in 38 lines counted from another element's or from a metal's Fermi level. Our marks are 25% with nine right signs in ten for each of the first two groups, and 0.5 eV for the third. By those, the first misses. Without GeO₂'s values, whose miss led us to change Ge's PAW file, the first group was 0.29 eV (26.6%) off, and the first misses. 49 more measured values have no calculated one. A measured peak's assignment to a bonding is itself often inferred, and some were measured on another shell, as Ga's and Ge's 3d. As a test of the frozen core, HSE06's shifts between gas molecules were set against all-electron ΔSCF in PySCF: Zr 3d was, in one shift, 0.09 eV (4%) too large. Each value is one atom's, in one small model, and atoms of one bonding differ by a few tenths of an eV in a glass. The core is frozen but for the hole."], "members": [{"member": "TiN(111) with 5.6 more O per nm²: interstitial O, 1.5 Å into the orthorhombic Hf₀.₅Zr₀.₅O₂ from the electrode's outer plane at interface 2: Zr334, bonded to the added O, with bonds to eight O", "note": "With the defect, O371 lies 1.8 Å from its own site in the clean stack; the added O375 has taken the site of O371; 5 bonds beyond the defect's own atoms have formed or broken, so the changes include a rearrangement of the stack. In r²SCAN, LAK and PBEsol the hole on Zr334 with the defect takes much of an electron from the metal, so its line is a well-screened state's, up to about 1 eV under the poorly screened one. In LAK and PBEsol the hole on Zr334 in the clean stack takes much of an electron from the metal, so its line is a well-screened state's, up to about 1 eV under the poorly screened one.", "LAK": -0.27, "PBEsol": -0.21}, {"member": "TiN(111): interstitial O, 1.4 Å outside the electrode's outer plane at interface 1: Zr154, bonded to the added O, with bonds to five O", "note": "In r²SCAN and PBEsol the hole on Zr154 with the defect takes much of an electron from the metal, so its line is a well-screened state's, up to about 1 eV under the poorly screened one. In r²SCAN, LAK and PBEsol the hole on Zr154 in the clean stack takes much of an electron from the metal, so its line is a well-screened state's, up to about 1 eV under the poorly screened one.", "r²SCAN": 0.33, "LAK": 0.32, "PBEsol": 0.3}, {"member": "W(001) with 6.0 more O per nm²: interstitial O, 1.9 Å into the orthorhombic Hf₀.₅Zr₀.₅O₂ from the electrode's outer plane at interface 1: Zr89, bonded to the added O, with bonds to seven O", "note": "With the defect, the added O275 has taken the site of O263, which has moved by 1.9 Å; 5 bonds beyond the defect's own atoms have formed or broken, so the changes include a rearrangement of the stack. In r²SCAN, LAK and PBEsol the hole on Zr89 with the defect takes much of an electron from the metal, so its line is a well-screened state's, up to about 1 eV under the poorly screened one. In r²SCAN, LAK and PBEsol the hole on Zr89 in the clean stack takes much of an electron from the metal, so its line is a well-screened state's, up to about 1 eV under the poorly screened one.", "r²SCAN": -0.06, "LAK": -0.04, "PBEsol": -0.07}], "agreement": {"margin": 0.1, "all methods": {"on_each_member's_sign": {"agree": 2, "disagree": 0, "too_close_to_tell": 1}, "on_each_pair's_order": {"agree": 3, "disagree": 0}}, "PBEsol against LAK": {"on_each_member's_sign": {"agree": 2, "disagree": 0, "too_close_to_tell": 1}, "on_each_pair's_order": {"agree": 3, "disagree": 0}, "mean_difference": 0.00333, "mean_absolute_difference_as_percent_of_the_mean_size": 17.5, "mean_absolute_difference_in_changes_between_members_as_percent_of_their_mean_size": 15.3}, "r²SCAN against LAK": {"on_each_member's_sign": {"agree": 1, "disagree": 0, "too_close_to_tell": 1}, "on_each_pair's_order": {"agree": 1, "disagree": 0}, "mean_difference": -0.005, "mean_absolute_difference_as_percent_of_the_mean_size": 8.3, "mean_absolute_difference_in_changes_between_members_as_percent_of_their_mean_size": 8.3}}}, {"quantity": "the change that the defect makes in an atom's W 4f binding energy, in eV", "methods_and_checks": ["XPS binding energies by ΔSCF in VASP 6.6.1, with plane waves to 420 eV and PAW potentials, in the meta-GGA r²SCAN, the meta-GGA LAK and the GGA PBEsol, each self-consistent. A binding energy is the total energy with one core electron taken from one atom, less the ground state's, with the atoms held. The valence electrons relax about the hole. The hole is spherical and has no spin, and the other core electrons are frozen, so there are no multiplets, spin–orbit splittings, satellites or widths. The structures were relaxed beforehand in our DFT code's r²SCAN. The runs have the one k-point (¼, ¼, 0), 0.2 eV of Gaussian smearing and no spin. The electron goes to the Fermi level, so the cell stays neutral. The hole's periodic images are removed by this study's own model of a Gaussian charge between grounded plates, with the oxide's calculated optical permittivity. The metal's electrons screen the hole, partly on its own atom, whose gain is counted in the bands within about 1 eV of the Fermi level. Holes are made only in the metal and within about 5.5 Å of it, since in so small a cell a further one and its images can pull the oxide's conduction band down to the Fermi level. The defect has the lowest form that a search found near its site, from starts that were built by rule or proposed by learned potentials. It's named as it was built, and its bonds show what it became. Only a few of the added and near atoms have a hole. Most near ones were picked for a bond to an added atom or for the largest change of their potential in our DFT code, so they aren't typical. The Fermi level sets its charge. Its own images are removed by that model too, with the static permittivity and a charge that is fitted to the far atoms' levels. Each binding energy is calculated as a difference from the same line in a gas, and put on an absolute scale by the measured W 4f₇/₂ at 37.92 eV in W(CO)₆ (as given in Chen, Lawrence Berkeley Laboratory preprint LBL-11443, 1980). A shift uses no measured value. Against measurements, this study's HSE06 values (r²SCAN's at metals) were off on average by 0.32 eV (28.4%) in 55 shifts of atoms at interfaces or defects (with the right sign in 50 of the 51 of 0.3 eV or more), 0.33 eV (12.1%) in 16 shifts between layers (with the right sign in 16 of the 16 of 0.3 eV or more) and 0.42 eV (42% of a typical shift of 1 eV) in 38 lines counted from another element's or from a metal's Fermi level. Our marks are 25% with nine right signs in ten for each of the first two groups, and 0.5 eV for the third. By those, the first misses. Without GeO₂'s values, whose miss led us to change Ge's PAW file, the first group was 0.29 eV (26.6%) off, and the first misses. 49 more measured values have no calculated one. A measured peak's assignment to a bonding is itself often inferred, and some were measured on another shell, as Ga's and Ge's 3d. Of the shifts in the first two groups, W's 3 were 0.08 eV (22%) off, too small. As a test of the frozen core, HSE06's shifts between gas molecules were set against all-electron ΔSCF in PySCF: W 4f was, in one shift, 0.20 eV (5%) too large. Each value is one atom's, in one small model, and atoms of one bonding differ by a few tenths of an eV in a glass. The core is frozen but for the hole."], "members": [{"member": "W(001) with 6.0 more O per nm²: interstitial O, 1.9 Å into the orthorhombic Hf₀.₅Zr₀.₅O₂ from the electrode's outer plane at interface 1: W72, bonded to the added O, with bonds to six W and two O", "note": "With the defect, the added O275 has taken the site of O263, which has moved by 1.9 Å; 5 bonds beyond the defect's own atoms have formed or broken, so the changes include a rearrangement of the stack.", "r²SCAN": 0.41, "LAK": 0.4, "PBEsol": 0.41}, {"member": "W(001) with 6.0 more O per nm²: interstitial O, in the electrode's outer plane at interface 2: W7, bonded to the added O, with bonds to four O and three W", "r²SCAN": 0.8, "LAK": 0.85, "PBEsol": 0.73}], "agreement": {"margin": 0.1, "all methods": {"on_each_member's_sign": {"agree": 2, "disagree": 0}, "on_each_pair's_order": {"agree": 1, "disagree": 0}}, "LAK against r²SCAN": {"on_each_member's_sign": {"agree": 2, "disagree": 0}, "on_each_pair's_order": {"agree": 1, "disagree": 0}, "mean_difference": 0.02, "mean_absolute_difference_as_percent_of_the_mean_size": 5.0, "mean_absolute_difference_in_changes_between_members_as_percent_of_their_mean_size": 15.4}, "PBEsol against r²SCAN": {"on_each_member's_sign": {"agree": 2, "disagree": 0}, "on_each_pair's_order": {"agree": 1, "disagree": 0}, "mean_difference": -0.035, "mean_absolute_difference_as_percent_of_the_mean_size": 5.8, "mean_absolute_difference_in_changes_between_members_as_percent_of_their_mean_size": 17.9}}}]}